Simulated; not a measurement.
{"formula": "V4Mn5Ru", "space_group": "P4/mmm", "property": "relaxed structure and formation energy", "method": {"name": "r²SCAN", "program": "dft", "known_error": "On magnetic metals in our tests, it missed measured formation enthalpies by 0.08 eV per atom and volumes by 2% on average. Its competing phases and elements may have used any of our builds. Put on one zero, their energies agreed within 0.13 meV per atom in nine of ten, but about one magnetic run in fifty ended in another state."}, "notes": ["A learned potential took the relaxation's first steps, and DFT finished it. No distortion of lower symmetry was looked for, except any that an order of spins or orbitals brings, so the crystal may be unstable against one.", "The hull is built from a list of measured and predicted phases of these elements, in the same method. Most of those were relaxed by a learned potential and then loosely by DFT, which in a few left the potential's cell as it was.", "In our tests the cohesive energies of 22 transition metals missed by 0.4 eV per atom on average, and a compound carries its elements' errors in proportion.", "The states at the Fermi level are averaged over about 0.1 eV.", "A label such as V1 counts that element's sites, in the structure's order.", "The formation energy is relative to bcc V, antiferromagnetic δ-Mn (lower in r²SCAN than its usual form) and hcp Ru.", "Our list of phases has no other structure of this formula, so none was compared.", "r²SCAN can give a metal moments that are too large, or that the real one lacks, and can choose the wrong order.", "r²SCAN's large moments on V or Mn made several metals' volumes over 5% too large in our tests."], "values": {"formation_energy_eV_per_atom": -0.187, "energy_above_hull_meV_per_atom": 38, "cohesive_energy_eV_per_atom": 4.3, "band_gap_eV": 0.0, "states_at_fermi_level_per_eV_per_atom": 0.65, "unenhanced_sommerfeld_coefficient_mJ_per_K2_per_mol_of_atoms": 1.54, "density_g_per_cm3": 7.2, "volume_Å3_per_atom": 13.37, "magnetic_order": "ferrimagnetic", "kind_of_order_is_decided_in_this_method": true, "net_moment_μB_per_formula_unit": 4.17, "dimensions_of_bonding": 3, "is_polar": false, "nearest_neighbours_Å": {"V–Mn": 2.58, "Mn–Ru": 2.6}, "neighbours": {"V1": "8 Mn (4 at 2.58 and 4 at 2.59 Å) and 6 V (1 at 2.97, 1 at 2.98 and 4 at 2.99 Å)", "V2": "8 Mn (4 at 2.58 and 4 at 2.59 Å), 5 V (1 at 2.98 and 4 at 2.99 Å) and 1 Ru at 3.01 Å", "Mn1": "8 V at 2.58 Å and 6 Mn (2 at 2.98 and 4 at 2.99 Å)", "Mn2": "8 V (4 at 2.58 and 4 at 2.59 Å) and 6 Mn (1 at 2.97, 1 at 2.98 and 4 at 2.99 Å)", "Mn3": "4 V at 2.59 Å, 4 Ru at 2.60 Å and 6 Mn (1 at 2.97, 4 at 2.99 and 1 at 3.02 Å)", "Ru": "8 Mn at 2.60 Å, 4 Ru at 2.99 Å and 2 V at 3.01 Å"}, "lowest_mixture_of_other_formulas": [{"formula": "VMn", "space_group": "Pm-3m", "share_of_atoms": 0.72, "formation_energy_eV_per_atom": -0.224, "structure_is_from": "the Materials Project"}, {"formula": "Mn3Ru", "space_group": "P4/mmm", "share_of_atoms": 0.16, "formation_energy_eV_per_atom": -0.151, "structure_is_from": "our own calculations"}, {"formula": "V2MnRu3", "space_group": "P4/mmm", "share_of_atoms": 0.12, "formation_energy_eV_per_atom": -0.332, "structure_is_from": "OQMD"}], "energy_above_that_mixture_meV_per_atom": 38}, "structure": {"cell": {"a": 2.992, "c": 14.934}, "sites": [["V", "2g", 0, 0, 0.0995], ["V", "2g", 0, 0, 0.2988], ["Mn", "1c", 0.5, 0.5, 0], ["Mn", "2h", 0.5, 0.5, 0.1996], ["Mn", "2h", 0.5, 0.5, 0.3988], ["Ru", "1b", 0, 0, 0.5]], "relaxed_in": "r²SCAN", "before_relaxation": {"source": "a calculated one from the Alexandria database", "space_group": "P4/mmm", "cell": {"a": 2.865, "c": 14.616}, "sites": [["V", "2g", 0, 0, 0.0982], ["V", "2g", 0, 0, 0.295], ["Mn", "1c", 0.5, 0.5, 0], ["Mn", "2h", 0.5, 0.5, 0.1973], ["Mn", "2h", 0.5, 0.5, 0.3895], ["Ru", "1b", 0, 0, 0.5]]}}, "run_times": {"relaxation_and_ground_state": ["The learned potential PET-OMat, first guess at the structure, which DFT may not use (10 atoms): 9 s on 4 vCPUs (Intel Xeon).", "r²SCAN single point, 2 runs (10 atoms, spin-polarised): 24 s (72 k-points) and 6.7 min (256 k-points, light settings) on 4 vCPUs.", "r²SCAN relaxation, 3 runs (10 atoms, 324 k-points, spin-polarised): from 12 s (2 steps) to 38 s (10 steps) on 16 vCPUs (AMD EPYC), summing to 67 s.", "r²SCAN single point, 76 runs (10 atoms, spin-polarised): from 15 s (256 k-points, light settings) to 1.8 min (288 k-points, light settings) on 4 vCPUs, summing to 51 min.", "r²SCAN single point, 7 runs (20 atoms, spin-polarised, light settings): from 11 s to 33 s (both of those: 144 k-points) on 16 vCPUs (AMD EPYC), summing to 2.1 min.", "r²SCAN single point with band energies (10 atoms, 676 k-points, bands at 169 k-points, spin-polarised): 18 s on 16 vCPUs (AMD EPYC).", "Together these used 4.8 vCPU-hours."]}}